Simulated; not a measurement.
{"formula": "W2O3(PO4)2", "space_group": "Pnma", "property": "point defect", "of": {"defect": "Sb on W's site", "site": ["W", "4c", 0.1975, 0.25, 0.597]}, "method": {"name": "r²SCAN supercell at one k-point, searched from several starting structures in PBEsol, relaxed in VASP, given its energies by single points in our DFT code, corrected for its size, and set against HSE06's band edges", "program": "VASP 6.6.1 for the supercells' structures, with our DFT code for their energies, our DFT code for the band edges and the permittivity, and pydefect 0.10.1 for the correction", "known_error": "Twenty-four acceptors' levels were 0.26 eV from measured ones on average, and mostly too deep; formation energies were 0.5 eV off for Schottky and Frenkel pairs, nearly all in halides, and a like calculation of neutral oxygen vacancies was 0.8 eV off. All those tests but the oxygen vacancies' had VASP's energies for the supercells, and not our DFT code's. The cells weren't relaxed again in our DFT code, which would usually change the energies only slightly. A capture's relaxation and emission peak are more sensitive to that."}, "notes": ["Charges from +1 to −1 were calculated, in a supercell of 120 atoms whose images lie 10.2 Å apart. There, at one mean-value k-point, away from Γ, VASP relaxed twelve defect structures with PBEsol, and then, with r²SCAN, the best at each charge that the defect held. A relaxation stops, often at its first step in the second functional, once it is predicted to gain under 4 meV more in the first or 8 meV in the second, and that gain is counted. One that runs out of steps may have up to 50 meV left. The size correction (after Kumagai and Oba) uses a static permittivity of 11.0 to 12.2 by axis. Of two sites it is on the one that is lowest at a charge of −1, by 0.00 eV in PBEsol. Its other charges were started only there, and on another site its levels may differ.", "O₂ is taken as no richer than at 1000 K and 1 bar, and all else is at 0 K.", "This Sb has no valence electron left to give once the defect's charge is −1, so at +1 the further holes are on the host's atoms. Only the nearest neighbours are listed, so longer bonds may be left out. In such a compound of W, HSE06's gap may be too wide as well as too narrow, and the levels' depths err with it. The edges' error also passes into the formation energies of charged states, and of those with a shallow or localised carrier.", "The remaining notes are on the crystal's structure and ground state.", "The gap in r²SCAN is typically 20 to 30% too narrow, by our tests."], "values": {"host_band_gap_eV": 3.96, "stable_charges": [1, 0, -1], "transition_levels": [{"charges": "+1/0", "above_valence_band_eV": 1.34, "below_conduction_band_eV": 2.62}, {"charges": "0/-1", "above_valence_band_eV": 2.72, "below_conduction_band_eV": 1.24}], "formation_energy_with_fermi_level_at_valence_band_top_eV": {"+1": 0.86, "0": 2.2, "-1": 4.92}, "formation_energy_with_fermi_level_in_mid_gap_eV": 2.2, "growth_for_these_energies": {"favours_the_defect": "most", "chemical_potentials_from_elements_at_0_K_eV": {"Sb": -2.73, "W": -5.95}, "in_equilibrium_with": ["O₂ gas at 1000 K and 1 bar", "solid SbO(PO₄) from the Materials Project"]}, "unpaired_electrons": {"+1": 0, "0": 1, "-1": 0}, "capture_of_a_carrier": {"charge_before": -1, "captures": "hole", "zero_phonon_line_eV": 2.72, "relaxation_energy_eV": null, "mean_phonon_energy_meV": null, "huang_rhys_factor": null, "classical_barrier_to_nonradiative_capture_eV": null, "emission_peak_if_radiative_eV": null, "emission_width_at_300_K_eV": null}}, "structure": {"cell": {"a": 15.841, "b": 6.256, "c": 8.019}, "sites": [["W", "4c", 0.0606, 0.25, 0.2356], ["W", "4c", 0.1975, 0.25, 0.597], ["P", "4c", 0.2449, 0.25, 0.003], ["P", "4c", 0.4153, 0.25, 0.5915], ["O", "4c", 0.1043, 0.25, 0.6985], ["O", "4c", 0.1525, 0.25, 0.0399], ["O", "4c", 0.157, 0.25, 0.376], ["O", "4c", 0.2617, 0.25, 0.8148], ["O", "4c", 0.3278, 0.25, 0.5176], ["O", "4c", 0.4813, 0.25, 0.453], ["O", "4c", 0.4881, 0.25, 0.1097], ["O", "8d", 0.0683, 0.5556, 0.206], ["O", "8d", 0.2095, 0.556, 0.5818]], "relaxed_in": "r²SCAN", "starting_structure": "a calculated one from the Materials Project"}, "ground_state": {"method": "r²SCAN", "program": "our DFT code", "energy_above_hull_meV_per_atom": 0, "magnetic_order": "none"}, "notes_on_the_results": {"notes": ["Aligned by the mean electrostatic potential, HSE06's valence-band top lies 0.78 eV below r²SCAN's, and its conduction-band bottom 0.39 eV above r²SCAN's, whose gap is 2.79 eV with the supercell's settings. These values leave out spin–orbit coupling, which hardly changes the ground state's gap. Unless it is said below, a deep level stays put while those edges move, so its depth changes by that edge's shift.", "The formation energies and levels are from single points in our DFT code with r²SCAN, at the same k-point, on the structures that VASP relaxed: the perfect cell's and the defect's at charges of +1, 0 and −1. The elements' energies are our DFT code's too, as the chemical potentials are. The structures, the spins, the orbitals that decide which states count and the relaxation that follows a capture are VASP's. So are r²SCAN's own gap and band edges above, and the energy by which the perfect crystal traps a carrier, which therefore compares only roughly with the energies here.", "At a charge of −1, it has 6 O at 1.81 to 2.09 Å, where W had 6 O at 1.69 to 2.16 Å. At a charge of 0, with one unpaired electron and 88% of the atoms' spin on one O, it has 6 O at 1.95 to 2.00 Å, where W had 6 O at 1.69 to 2.16 Å. At a charge of +1, it has 6 O at 1.94 to 2.05 Å, where W had 6 O at 1.69 to 2.16 Å, and lies 0.3 Å off the site, and 2 O atoms have moved 0.7 to 0.8 Å off their sites, and two O have formed a bond of 1.49 Å.", "At a charge of −1 the defect can capture a hole from the valence-band top, which frees 2.72 eV. The energy that the atoms then give to phonons is uncertain, since before they move the captured carrier may lie partly in a band, so it isn't given, and nor is what follows from it. Any error in HSE06's gap passes into these energies. The hole is taken from its band's edge, though by this method it first traps itself in this crystal, by 0.81 eV, which would lower the zero-phonon line by as much."]}, "run_times": {"this_property": ["Our DFT code, r²SCAN single point, 5 runs: from 30 s (60 atoms, 12 k-points) to 4.3 min (120 atoms, 1 k-point, spin-polarised) on 4 vCPUs, summing to 9.4 min.", "Our DFT code, HSE06 single point with band energies (60 atoms, 8 k-points, bands at 2 k-points): 3.2 min on 32 vCPUs (AMD EPYC).", "Our DFT code, r²SCAN single point with band energies (60 atoms, 30 k-points, bands at 4 k-points): 20 s on 16 vCPUs (AMD EPYC).", "Our DFT code, r²SCAN DFPT Γ-point phonons, permittivity and Born charges with their ground state (60 atoms, 12 k-points, further k-points of its own for the field's response): 6.3 min on 16 vCPUs (AMD EPYC).", "pydefect, finite-size charge corrections, 12 runs: 2 to 3 s each on 4 vCPUs (AMD EPYC), summing to 34 s.", "Its runs, timed or not, include those on the perfect crystal, and any on an element, but not those behind its hull of competing phases."]}}